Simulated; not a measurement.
{"formula": "NaBO2", "space_group": "R-3c", "property": "band gap under pressure", "method": {"name": "r²SCAN, from cells of slightly less and more volume with the shape and atoms relaxed, at 0 K", "program": "dft", "known_error": "In our tests of r²SCAN on nine mostly stiff crystals without moments, the gap's dE/d ln V was on average 1.0 eV from the measured one and its dE/dP 7 meV per GPa, though a soft crystal's error per GPa can be many times that."}, "notes": ["The remaining notes are on the crystal's structure and ground state.", "The gap in r²SCAN is typically 20 to 30% too narrow, by our tests."], "structure": {"cell": {"a": 11.861, "c": 6.346}, "sites": [["Na", "18e", 0.4376, 0, 0.25], ["B", "18e", 0.1213, 0, 0.25], ["O", "18e", 0.2315, 0, 0.25], ["O", "18e", 0.8834, 0, 0.25]], "relaxed_in": "r²SCAN", "starting_structure": "a calculated one from the Materials Project"}, "values": {"gap_slope_with_pressure_meV_per_GPa": 90.0, "gap_slope_with_log_volume_eV": -4.43, "least_direct_gap_slope_with_log_volume_eV": -4.43, "hydrostatic_bulk_modulus_GPa": 49.2}, "ground_state": {"method": "r²SCAN", "program": "dft", "energy_above_hull_meV_per_atom": 0, "band_gap_eV": 4.91, "magnetic_order": "none"}, "notes_on_the_results": {"notes": ["With 2% less and more volume (steps of 0.02 in ln V), and the shape and atoms relaxed, the pressure changes by +1.04 and −0.93 GPa, which is a bulk modulus of 49.2 GPa. Each 1% of volume changes a by 0.16% and c by 0.68%.", "The r²SCAN gap changes by +90 meV when squeezed and by −87 meV when stretched, so dE/d ln V is −4.43 eV and dE/dP is 90.0 meV per GPa.", "The gap stays direct, so the least direct gap has nearly the same slope."]}, "run_times": {"this_property": ["r²SCAN relaxation in a fixed cell, 3 runs (24 atoms, 175 k-points): from 8 s (3 steps) to 13 s (1 step) on 16 vCPUs, summing to 29 s.", "r²SCAN relaxation in a fixed cell, 2 runs (24 atoms, 175 k-points): 29 s (4 steps) and 45 s (5 steps) on 4 vCPUs (Intel Xeon 6975P-C).", "r²SCAN single point with band energies, 3 runs (24 atoms, 54 k-points, bands at 23 k-points): 14 to 17 s each on 4 vCPUs (AMD EPYC), summing to 45 s.", "Together these used 16 vCPU-minutes."]}}